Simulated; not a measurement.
{"formula": "K8Tl11", "space_group": "R-3c", "property": "relaxed structure and formation energy", "method": {"name": "r²SCAN", "program": "our DFT code", "known_error": "On alloys and other crystals with few anions or none in our tests, it missed measured formation enthalpies by 0.05 eV per atom and volumes by 1.5% on average. Its competing phases and elements may have used any of our builds. Put on one zero, their energies agreed within 0.13 meV per atom in nine of ten, but about one magnetic run in fifty ended in another state."}, "notes": ["A learned potential took the relaxation's first steps, and DFT finished it. No distortion of lower symmetry was looked for, except any that an order of spins or orbitals brings, so the crystal may be unstable against one.", "The values with spin–orbit coupling rest on a further run, with no atom moved. All the others leave it out. In our tests on six compounds, our DFT code and VASP differed by 0.01 eV per atom on average in the coupling's effect on the formation energy.", "The hull is built from a list of measured and predicted phases of these elements, in the same method. Most of those were relaxed by a learned potential and then loosely by DFT, which in a few left the potential's cell as it was.", "Without spin–orbit coupling, which lowers free atoms of Tl, Pb, Bi and Po, the cohesive energy is too high.", "The states at the Fermi level are averaged over about 0.1 eV.", "A label such as K1 counts that element's sites, in the structure's order.", "The formation energy is relative to bcc K and hcp Tl.", "Our list of phases has no other structure of this formula, so none was compared."], "values": {"formation_energy_eV_per_atom": -0.195, "energy_above_hull_meV_per_atom": 0, "cohesive_energy_eV_per_atom": 1.76, "band_gap_eV": 0.0, "states_at_fermi_level_per_eV_per_atom": 0.32, "unenhanced_sommerfeld_coefficient_mJ_per_K2_per_mol_of_atoms": 0.75, "density_g_per_cm3": 5.67, "volume_Å3_per_atom": 39.45, "magnetic_order": "none", "formation_energy_with_spin_orbit_eV_per_atom": -0.237, "band_gap_with_spin_orbit_eV": 0.0, "states_at_fermi_level_with_spin_orbit_per_eV_per_atom": 0.46, "dimensions_of_bonding": 3, "is_polar": false, "nearest_neighbours_Å": {"Tl–Tl": 3.08, "K–Tl": 3.56}, "neighbours": {"K1": "9 Tl (3 at 3.75, 3 at 4.06 and 3 at 4.07 Å) and 6 K (3 at 4.42 and 3 at 4.52 Å)", "K2": "7 Tl at 3.56 to 3.95 Å and 5 K at 4.10 to 4.52 Å", "Tl1": "6 Tl (3 at 3.17 and 3 at 3.45 Å) and 6 K (3 at 3.87 and 3 at 3.95 Å) [icosahedron]", "Tl2": "8 Tl at 3.08 to 3.80 Å and 4 K (2 at 3.56 and 2 at 4.07 Å) [distorted icosahedron]", "Tl3": "4 Tl at 3.08 to 3.23 Å and 6 K at 3.63 to 4.06 Å"}, "lowest_mixture_of_other_formulas": [{"formula": "KTl", "space_group": "Cmce", "share_of_atoms": 0.526, "formation_energy_eV_per_atom": -0.184, "structure_is_from": "the Materials Project"}, {"formula": "KTl2", "space_group": "Imma", "share_of_atoms": 0.474, "formation_energy_eV_per_atom": -0.178, "structure_is_from": "Alexandria"}], "energy_above_that_mixture_meV_per_atom": -14}, "structure": {"cell": {"a": 10.074, "c": 51.176}, "sites": [["K", "12c", 0, 0, 0.079], ["K", "36f", 0.0286, 0.2974, 0.1448], ["Tl", "12c", 0, 0, 0.198], ["Tl", "18e", 0.7821, 0, 0.25], ["Tl", "36f", 0.0098, 0.3015, 0.2185]], "relaxed_in": "r²SCAN", "before_relaxation": {"source": "a calculated one from the Materials Project", "space_group": "R-3c", "cell": {"a": 10.288, "c": 52.062}, "sites": [["K", "12c", 0, 0, 0.0788], ["K", "36f", 0.0292, 0.2947, 0.1449], ["Tl", "12c", 0, 0, 0.198], ["Tl", "18e", 0.7824, 0, 0.25], ["Tl", "36f", 0.0096, 0.3021, 0.2184]]}}, "notes_on_the_results": {"notes": ["The relaxed crystal is itself among the listed phases, one from the Materials Project, and the Materials Project or the COD lists a sample in its space group.", "No moments survive from a start with parallel spins."]}, "run_times": {"relaxation_and_ground_state": ["The learned potential PET-MAD, first guess at the structure, which DFT may not use (38 atoms): 14 s on 4 vCPUs (AMD EPYC).", "Our DFT code, r²SCAN single point, 3 runs (38 atoms): from 8 s (36 k-points, light settings) to 52 s (16 k-points, spin-polarised) on 16 vCPUs, summing to 75 s.", "Our DFT code, r²SCAN relaxation, 2 runs (38 atoms): 21 s (64 k-points, 2 steps) and 30 s (32 k-points, 8 steps) on 16 vCPUs (AMD EPYC).", "Our DFT code, r²SCAN single point with band energies (38 atoms, 32 k-points, bands at 41 k-points): 48 s on 16 vCPUs (Intel Xeon).", "Our DFT code, r²SCAN single point with density of states (38 atoms, 16 k-points, 128-point k-mesh for the density of states): 27 s on 16 vCPUs (AMD EPYC).", "Our DFT code, r²SCAN+SOC single point with density of states (38 atoms, 16 k-points, 128-point k-mesh for the density of states): 22 min on 16 vCPUs (Intel Xeon).", "Together these used 6.7 vCPU-hours."]}}